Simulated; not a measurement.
{"formula": "EuCo3O6", "space_group": "C2/m", "property": "Bader charges", "method": {"name": "r²SCAN+U (U = 2.3 eV on Co), with Bader's analysis of the density", "program": "our DFT code", "known_error": "In our tests on over 100 crystals, our DFT code's and VASP's mean charges of an element differed by 0.01 e in the median, and by about 0.3 e at most, in perchlorates, where our DFT code's match a calculation with all the electrons."}, "notes": ["A Bader charge is not an oxidation state: in a salt it's usually smaller, and in an alloy it also counts how the atoms share the space.", "Our own script averages the atoms' charges, and gives any maximum of the density on a bond between two like atoms of a non-metal or metalloid to those atoms.", "Electrons between the atoms, as in an electride, count as an atom's unless the density has a maximum there.", "The remaining notes are on the crystal's structure and ground state.", "r²SCAN can make the volume of a compound of divalent Eu 5% too small. It also binds trivalent Eu too weakly, by about 0.6 eV for each Eu atom beyond its usual error, in our test against measurement.", "r²SCAN+U can choose the wrong magnetic order, or give one to a crystal that really has none."], "caution": "The crystal's structure or ground state is in some doubt; see the notes after the results.", "structure": {"cell": {"a": 4.886, "b": 8.444, "c": 5.65, "beta": 107.26}, "sites": [["Eu", "2a", 0, 0, 0], ["Co", "2d", 0, 0.5, 0.5], ["Co", "4h", 0, 0.1675, 0.5], ["O", "4i", 0.229, 0, 0.6849], ["O", "8j", 0.2324, 0.3345, 0.6864]], "relaxed_in": "r²SCAN+U (U = 2.3 eV on Co)", "starting_structure": "a guess, made by putting other elements into another crystal's structure, and relaxing or resizing it with learned potentials"}, "values": {"mean_charges_e": {"Eu": 2.12, "Co": 1.48, "O": -1.1}, "mean_basin_volumes_Å3": {"Eu": 16.5, "Co": 7.1, "O": 12.2}}, "ground_state": {"method": "r²SCAN+U", "program": "our DFT code", "energy_above_hull_meV_per_atom": 23, "magnetic_order": "ferromagnetic", "kind_of_order_is_decided_in_this_method": false}, "notes_on_the_results": {"notes": ["The remaining notes are on the crystal's structure and ground state.", "Its Eu has a moment of about 6 μB, which marks it as trivalent, or nearly so. The real trivalent ion has no moment in its ground state, since its orbital moment, which is left out here, cancels its spin. r²SCAN+U also puts its one empty majority-spin 4f level at or just above the Fermi level, which closes any real gap or makes it far too narrow.", "The magnetic order is undecided, since the states that were compared may fill their orbitals differently.", "r²SCAN puts europium's filled 4f states too high, which often closes a gap, and then makes its magnetic order unreliable. In that functional the crystal's electrons nearly fill whole bands, so the real one may well be a semiconductor."]}, "run_times": {"this_property": ["Our DFT code, r²SCAN+U single point with Bader charges (10 atoms, 800 k-points, spin-polarised): 76 s on 16 vCPUs (AMD EPYC)."]}}